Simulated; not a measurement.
{"formula": "Fr2AgGaF6", "space_group": "Fm-3m", "property": "spin–orbit splittings at the band edges", "method": {"name": "r²SCAN with spin–orbit coupling", "program": "dft", "known_error": "In our tests on 11 semiconductors with no atom heavier than tellurium, r²SCAN's split-off energies were typically 5% under the measured ones (in Carrier and Wei, arXiv:cond-mat/0403409), while its gaps are usually too narrow, and its spin splittings have had only one test against measurement (Sakano et al., arXiv:1205.3005)."}, "notes": ["The bands, and so the gap, were made self-consistent with spin–orbit coupling, with no atom moved.", "The crystal has an inversion, which with time reversal keeps every level twofold, so no band's spins are split.", "The remaining notes are on the crystal's structure and ground state.", "Nearly all the compounds of Fr from which the hull is built are copies of like elements' compounds, so a missing competing phase is likelier than usual.", "r²SCAN puts Cu's and Ag's filled d levels too high, so such a compound's gap is typically 1 to 2 eV too narrow, and can close."], "structure": {"cell": {"a": 8.903}, "sites": [["Fr", "8c", 0.25, 0.25, 0.25], ["Ag", "4a", 0, 0, 0], ["Ga", "4b", 0.5, 0.5, 0.5], ["F", "24e", 0.2848, 0, 0]], "relaxed_in": "r²SCAN", "starting_structure": "a guess, made by putting other elements into another crystal's structure, with its cell estimated from like compounds, by learned potentials and a fit to DFT's volumes"}, "values": {"r²SCAN_gap_without_the_coupling_eV": 3.35, "r²SCAN_gap_with_the_coupling_eV": 3.29, "valence_top_at": "X", "conduction_bottom_at": "Γ", "valence_spin_splitting_meV": 0, "valence_spin_splitting_coefficient_α_eV_Å": 0, "conduction_spin_splitting_meV": 0, "conduction_spin_splitting_coefficient_α_eV_Å": 0}, "ground_state": {"method": "r²SCAN", "program": "dft", "energy_above_hull_meV_per_atom": 0, "magnetic_order": "none"}, "notes_on_the_results": {"notes": ["Without the coupling, neither edge is a threefold level that lies clear of the other bands, so no split-off energy is given."]}, "run_times": {"this_property": ["r²SCAN+SOC single point with band energies (10 atoms, 4×4×4 k-mesh, with a search for the band edges over many further k-points): 23 s on 16 vCPUs (AMD EPYC)."]}}